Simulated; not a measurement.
{"formula": "Cr2NiRh", "space_group": "P4/mmm", "property": "Bader charges", "method": {"name": "r²SCAN, with Bader's analysis of the density", "program": "our DFT code", "known_error": "In our tests on over 100 crystals, our DFT code's and VASP's mean charges of an element differed by 0.01 e in the median, and by about 0.3 e at most, in perchlorates, where our DFT code's match a calculation with all the electrons."}, "notes": ["A Bader charge is not an oxidation state: in a salt it's usually smaller, and in an alloy it also counts how the atoms share the space.", "Our own script averages the atoms' charges, and gives any maximum of the density on a bond between two like atoms of a non-metal or metalloid to those atoms.", "Electrons between the atoms, as in an electride, count as an atom's unless the density has a maximum there.", "The remaining notes are on the crystal's structure and ground state.", "r²SCAN puts the magnetic metals Cr, Fe and Co too low in energy beside many of their compounds, so one that has been made can seem unstable, most of all where that element is among its competing phases.", "r²SCAN can give a metal moments that are too large, or that the real one lacks, and can choose the wrong order.", "r²SCAN's large moments on Cr made several metals' volumes over 5% too large in our tests."], "values": {"mean_charges_e": {"Cr": 0.7, "Ni": -0.46, "Rh": -0.94}, "mean_basin_volumes_Å3": {"Cr": 10.5, "Ni": 12.6, "Rh": 16.8}}, "structure": {"cell": {"a": 3.683, "c": 3.715}, "sites": [["Cr", "2e", 0, 0.5, 0.5], ["Ni", "1a", 0, 0, 0], ["Rh", "1c", 0.5, 0.5, 0]], "relaxed_in": "r²SCAN", "starting_structure": "a calculated one from the Alexandria database"}, "ground_state": {"method": "r²SCAN", "program": "our DFT code", "energy_above_hull_meV_per_atom": 5, "magnetic_order": "antiferromagnetic"}, "run_times": {"this_property": ["Our DFT code, r²SCAN single point with Bader charges (4 atoms, 4,056 k-points, spin-polarised): 49 s on 16 vCPUs (AMD EPYC)."]}}